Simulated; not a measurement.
{"formula": "Pd4Se", "space_group": "P-42_1c", "property": "core-level shift in X-ray photoemission", "of": {"line": "Se 3d", "reference": "2H-NbSe₂, in space group 194"}, "method": {"name": "r²SCAN without spin–orbit coupling, with a core electron lifted to the Fermi level on one atom in a supercell of 40 atoms, and the valence electrons relaxed (ΔSCF). Our own script subtracts the reference crystal's result", "program": "VASP 6.6.1", "known_error": "In our tests on 43 lines of metals it missed the measured shifts by 0.3 eV on average, and Pd's and Pt's in intermetallics were about 0.6 too high."}, "notes": ["A positive shift is a higher binding energy than the reference's. The initial-state part is from the level's depth in the ground state, and the screening part is positive where the hole is screened less well than in the reference. Satellites, vibrations and surfaces are left out.", "The level's depth is from the crystal's own cell, and the screening part from two runs of the supercell with the same settings, with the hole and without. There the hole's atom is a species of its own, and the others may have softer PAW files.", "The reference was calculated at its measured structure."], "values": {"binding_energy_from_the_fermi_level_eV": 55.36, "binding_energy_shift_eV": 2.26, "initial_state_part_eV": 2.42, "screening_part_eV": -0.16, "counted_from": "the Fermi level", "reference_counted_from": "the Fermi level"}, "structure": {"cell": {"a": 5.272, "c": 5.691}, "sites": [["Pd", "8e", 0.1296, 0.2681, 0.3441], ["Se", "2a", 0, 0, 0]], "relaxed_in": "r²SCAN", "starting_structure": "a calculated one from the Materials Project"}, "ground_state": {"method": "r²SCAN", "program": "our DFT code", "energy_above_hull_meV_per_atom": 0, "magnetic_order": "none"}, "run_times": {"this_property": ["VASP, r²SCAN ground state with its core levels, 2 runs: 56 s (6 atoms, 784 k-points) and 2.3 min (10 atoms, 588 k-points) on 16 vCPUs (AMD EPYC).", "VASP, r²SCAN ΔSCF core-level binding energy from a ground state and a core-hole run, 2 runs: 5.9 min (40 atoms, 45 k-points) and 11 min (54 atoms, 3×3×3 k-mesh) on 16 vCPUs (AMD EPYC).", "Together these used 5.4 vCPU-hours.", "Its runs, timed or not, include those on its reference."]}}